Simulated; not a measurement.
{"formula": "Ca3Y2ScTe6", "space_group": "C2/m", "property": "plasma frequency and Fermi velocity", "method": {"name": "r²SCAN+rVV10", "program": "The DFT code and BoltzTraP2 26.3.1", "known_error": "In our tests on 28 metals, its plasma frequencies missed the measured ones by 13% in the median and were mostly too high, most of all in the magnets Fe and FeSn, at 1.7 and 2.6 times the measured."}, "notes": ["BoltzTraP2 interpolated the bands from 10112 irreducible k-points. The sums over the Fermi surface are at 300 K, without spin–orbit coupling. The plasma frequency is Drude's, unscreened. All electrons are taken to have one mean free path λ, which isn't calculated. Correlations that make electrons heavier are left out."], "values": {"plasma_frequency_eV": 3.53, "rms_fermi_velocity_1e5_m_per_s": 5.55, "resistivity_times_mean_free_path_1e-16_ohm_m2": 23.0, "lowest_plasma_frequency_eV": 2.84, "highest_plasma_frequency_eV": 3.95, "resistivity_times_mean_free_path_along_best_axis_1e-16_ohm_m2": 18.9, "resistivity_times_mean_free_path_along_worst_axis_1e-16_ohm_m2": 33.9}, "structure": {"cell": {"a": 19.13, "b": 4.34, "c": 8.793, "beta": 104.37}, "sites": [["Ca", "2a", 0, 0, 0], ["Ca", "4i", 0.3317, 0, 0.6656], ["Y", "4i", 0.3346, 0, 0.1683], ["Sc", "2c", 0, 0, 0.5], ["Te", "4i", 0.1619, 0, 0.5826], ["Te", "4i", 0.1677, 0, 0.0815], ["Te", "4i", 0.4997, 0, 0.7376]], "relaxed_in": "r²SCAN+rVV10", "starting_structure": "a calculated one from the Alexandria database"}, "ground_state": {"method": "r²SCAN+rVV10", "program": "dft", "energy_above_hull_meV_per_atom": 44, "magnetic_order": "none"}, "notes_on_the_results": {"notes": ["The plasma frequency is 3.95 eV at 15° from [101], 3.70 along b and 2.84 at 26° from [10−1], with a root mean square of 3.53. On their own k-mesh, these sums have 0.46 states per eV and atom at the Fermi level.", "The resistivity times λ is 18.9 × 10⁻¹⁶ Ω m² at 17° from [101], 20.7 along b and 33.9 at 25° from [10−1], with a harmonic mean of 23.0."]}, "run_times": {"this_property": ["r²SCAN+rVV10 single point with band energies, 25 runs (12 atoms, 135 k-points): from 14 s (bands at 69 k-points) to 2.2 min (bands at 919 k-points) on 16 vCPUs, summing to 18 min.", "BoltzTraP2, band interpolation and Boltzmann transport, 4 runs (12 atoms, 5 bands): from 3 s (69 irreducible k-points) to 11 s (1,171 irreducible k-points) on 4 vCPUs (AMD EPYC), summing to 23 s.", "BoltzTraP2, band interpolation and Boltzmann transport, 2 runs (12 atoms, 5 bands): 30 s (3,554 irreducible k-points) and 4.8 min (10,112 irreducible k-points) on 32 vCPUs (Intel Xeon).", "Together these used 7.6 vCPU-hours."]}}